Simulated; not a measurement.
{"formula": "Ba2Ga2O5", "space_group": "Imma", "property": "electronic permittivity and Born charges", "method": {"name": "HSE06 perturbation theory, with the ions held, on the structure from r²SCAN", "program": "dft", "known_error": "In our tests of HSE06 on 19 crystals without moments, the electronic permittivity was typically 2% from the measured one, and at worst 35% too low."}, "notes": ["The indices and the reflectance, at normal incidence, hold well below the gap and above the vibrations, and the polarisability is by Clausius and Mossotti's relation. A single permittivity is a mean over directions, and the single index and the reflectance follow from the mean electronic permittivity. The principal indices are listed lowest first, and the birefringence is their spread.", "Tensors have x along a and y in the plane of a and b, and a Born tensor is that of the atom at its site's listed position, with a row for each direction of the field. An element's sites are numbered in the structure's order.", "The remaining notes are on the crystal's structure and ground state.", "The gap in r²SCAN is typically 20 to 30% too narrow, by our tests."], "caution": "Some of these results are doubtful; see the notes after them.", "structure": {"cell": {"a": 5.769, "b": 15.347, "c": 5.87}, "sites": [["Ba", "8h", 0, 0.1176, 0.5007], ["Ga", "4a", 0, 0, 0], ["Ga", "4e", 0, 0.25, 0.0579], ["O", "4c", 0.25, 0.25, 0.25], ["O", "8g", 0.25, 0.0073, 0.25], ["O", "8h", 0, 0.1392, 0.9424]], "relaxed_in": "r²SCAN", "starting_structure": "a guess, made by putting other elements into another crystal's structure, and relaxing or resizing it with learned potentials"}, "values": {"electronic_permittivity": 3.94, "refractive_index": 1.98, "principal_refractive_indices": [1.971, 1.979, 2.004], "birefringence": 0.033, "reflectance_below_the_gap": 0.109, "electronic_polarisability_Å3_per_formula_unit": 15.3, "electronic_permittivity_tensor": [[3.88, 0, 0], [0, 4.02, 0], [0, 0, 3.91]], "born_charges_e": [{"site": "Ba", "mean": 2.69, "tensor": [[2.74, 0, 0], [0, 2.43, -0.08], [0, -0.12, 2.89]]}, {"site": "Ga1", "mean": 3.65, "tensor": [[3.69, 0, 0], [0, 3.51, -0.15], [0, 0.17, 3.75]]}, {"site": "Ga2", "mean": 2.75, "tensor": [[2.65, 0, 0], [0, 3.33, 0], [0, 0, 2.27]]}, {"site": "O1", "mean": -2.26, "tensor": [[-2.68, 0, -0.63], [0, -2.03, 0], [-0.49, 0, -2.07]]}, {"site": "O2", "mean": -2.48, "tensor": [[-2.72, 0, -0.36], [0, -1.93, 0], [-0.35, 0, -2.78]]}, {"site": "O3", "mean": -2.28, "tensor": [[-1.85, 0, 0], [0, -2.9, -0.22], [0, -0.41, -2.09]]}]}, "ground_state": {"method": "r²SCAN", "program": "dft", "energy_above_hull_meV_per_atom": 100, "magnetic_order": "none"}, "notes_on_the_results": {"notes": ["The DFT code puts the error of ε∞ from its k-points at 0.075, or 1.9% of its mean, which is within the 5% that we allow.", "The structure's stability wasn't tested in HSE06. In r²SCAN a vibration at Γ is imaginary, at 195i cm⁻¹.", "The remaining notes are on the crystal's structure and ground state.", "Learned potentials relaxed some other structures of this formula and put them higher, and DFT didn't calculate them, so one may still be lower."]}, "run_times": {"this_property": ["HSE06 single point (18 atoms, 3×3×3 k-mesh): 16 s on 16 vCPUs (AMD EPYC).", "HSE06 DFPT permittivity and Born charges with their ground state (18 atoms, 3×3×3 k-mesh, 4×4×4 k-mesh for the field's response in a reduced basis, 2×2×2 k-mesh for the exact exchange in that response): 21 min on 32 vCPUs (AMD EPYC).", "Together these used 11 vCPU-hours."]}}